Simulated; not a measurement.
{"formula": "Nb6InGa", "space_group": "R-3", "property": "orbital make-up of the electronic states", "method": {"name": "r²SCAN, with Löwdin's projections of the states", "program": "our DFT code", "known_error": "In our tests on 61 crystals, our DFT code and VASP agreed within 0.05 eV on a centre and 1 point on a share nine times in ten, but another choice of orbitals often changes a share by 10 to 60% of itself, and typically moves a centre by 0.1 eV, or by 0.3 for an early metal's d and 0.7 for a metal's p."}, "notes": ["Our DFT code projects the states on free atoms' orbitals, made orthogonal by Löwdin's method, and our own script averages over energy, so counts and shares are approximate.", "A shell's centre is the mean energy of the middle 80% of its filled states, over all its element's atoms, and its marks are the means around their 10% and 90% points. Its count includes its share of the bonds, so a formally empty shell has one too.", "Energies are from the Fermi level, and states are counted down to −17 eV. A shell may have gaps between its marks, so its centre is a mean and needn't be a level. Weight in a distant band can pull a mark far out, and the centre too.", "Densities of states are of both spins, and are converged to about 5%, except beside narrow peaks and in dips. Those at the Fermi level are averaged over about 0.1 eV, so beside a steep edge they take in its tail.", "The rest of the states lies in shells that aren't named, such as most elements' outer s, or in no orbital, as between the atoms. Most metals' empty p shells aren't projected on, so their neighbours' counts and shares take in part of that weight.", "These states are calculated without spin–orbit coupling, which would split In 5p."], "structure": {"cell": {"a": 7.388, "c": 9.114}, "sites": [["Nb", "18f", 0.0001, 0.2457, 0.7429], ["In", "3a", 0, 0, 0], ["Ga", "3b", 0, 0, 0.5]], "relaxed_in": "r²SCAN", "starting_structure": "a calculated one from the Alexandria database"}, "values": {"filled_shells": {"Nb 4d": {"electrons_per_atom": 4.3, "centre_eV": -1.82, "lower_mark_eV": -4.0, "upper_mark_eV": -0.3}, "In 5s": {"electrons_per_atom": 1.0, "centre_eV": -6.61, "lower_mark_eV": -7.4, "upper_mark_eV": -3.7}, "In 5p": {"electrons_per_atom": 2.3, "centre_eV": -2.67, "lower_mark_eV": -4.3, "upper_mark_eV": -0.8}, "Ga 4s": {"electrons_per_atom": 1.1, "centre_eV": -6.96, "lower_mark_eV": -7.7, "upper_mark_eV": -4.0}, "Ga 4p": {"electrons_per_atom": 2.3, "centre_eV": -2.65, "lower_mark_eV": -4.2, "upper_mark_eV": -0.8}}, "states_at_the_fermi_level_per_eV_per_atom": 1.26, "mean_states_per_eV_per_atom_in_ranges_from_the_fermi_level": {"−1.5 to 0 eV": 0.95, "−0.3 to 0 eV": 1.09, "0 to 0.3 eV": 1.35, "0 to 1.5 eV": 0.61}, "shares_at_the_fermi_level_percent": {"Nb 4d": 83, "Ga 4p": 4, "In 5p": 3, "the rest": 8}, "states_at_the_fermi_level_per_eV_per_atom_of_its_element": {"Nb 4d": 1.39, "In 5s": 0.035, "In 5p": 0.35, "Ga 4s": 0.047, "Ga 4p": 0.45}}, "ground_state": {"method": "r²SCAN", "program": "our DFT code", "energy_above_hull_meV_per_atom": 48, "magnetic_order": "none"}, "notes_on_the_results": {"notes": ["Within 1.5 eV of the Fermi level the density of states, per eV and atom and averaged over about 0.1 eV, is highest (1.54) at −0.40 eV. It stays above half of that from −0.62 to +0.33 eV. Within 1.5 eV of the Fermi level it is lowest (0.33) at +0.50 eV."]}, "run_times": {"this_property": ["Our DFT code, r²SCAN single point with density of states (8 atoms, 7×7×7 k-mesh, 13×13×13 k-mesh for the density of states): 17 s on 16 vCPUs (AMD EPYC)."]}}